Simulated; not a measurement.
{"fragment": "SiH3SiH2", "formula": "Si2H5", "covered_by": "iPr-amd*, 2 in the cell, or 1.3 a nm²", "abbreviations": {"iPr-amd": "N,N'-diisopropylacetamidinate, C8H17N2"}, "face": "CoSi₂(111)", "about": "Part of a network of reactions for the thermal atomic layer deposition of CoSi2 on itself. The slab was cut from the crystal at rev-vdW-DF2's lattice (a = 5.349 Å), and is 10.7 Å thick, with its lowest 50% of atoms held and Si outermost. In rev-vdW-DF2 it had the lowest surface energy of 18 endings of 9 low-index faces that aren't polar, each in its smallest cell, at chemical potentials midway between those of the film's equilibria with its two neighbouring solids. In rev-vdW-DF2's tests of this slab with Cl, CO and an adatom, a finer k-mesh than the energies' moved an energy of adsorption by up to 0.02 eV (1.6%), a wider cell (where the site was the same) by 0.01 eV (1.2%), and more held layers by 0.09 eV (7.5%), where the percentages are of those energies' mean size.", "method": "Plane-wave PAW DFT in our DFT code. rev-vdW-DF2 made the structures and vibrations, from starts that learned potentials proposed, and r²SCAN+rVV10, optB88-vdW and RPBE are single points on those structures. optB88-vdW is close kin to rev-vdW-DF2, so their agreement shows little. RPBE has no dispersion, so it binds large fragments too weakly, to the slab and to each other. A star marks what is adsorbed. Energies are electronic, with no zero-point energy unless they say so. PET-MAD ran with D3 dispersion. The slab is Co48Si96, with its lowest 72 atoms held, in a cell of 1.49 nm² by 27.5 Å, with a dipole correction. Its k-mesh is 2×2 shifted for structures and 3×3 shifted for energies, which are extrapolated from a Gaussian smearing of 0.2 eV. Each energy had a search for lower electronic states. rev-vdW-DF2's also tested for a magnet, and the other methods have spin only where it found one. In a bond or a structure the slab's atoms are marked (s) and the layer's (l), and z is from the slab's highest atom under the layer alone. Atoms count as bonded within 1.22 times the sum of their covalent radii plus 0.1 Å, and hollows of different stacking aren't told apart. Wavenumbers are with the slab held still, so by the reduced mass the stretch of a bond to one of its atoms is too low, by up to about half where that atom is much the lighter. The layer is held still too, so the stretch of a heavy atom's bond to one of its light atoms can be several times too low. The layer's copies are spectators, and whatever the equation names is added to them. Every structure has that same count, which stay whole on the slab but are arranged anew, and its energy is taken against the layer alone, as its own search arranged it, which needn't be the lowest way. What is added can squeeze the spectators into the rest of a small cell, which can cost more than on a wide face at this coverage. Only a metal atom that is added, bare or in a complex, may bond to spectators, and not if one of its ligands is their like. Any other bond to one counts as another species, and so as another step. Whether such a layer would form, or last at a process's temperature, isn't tested here.", "the_layer_alone_in_rev-vdW-DF2": {"copies_by_their_bonds": {"N to 1 Co; N to 1 Si": 2}}, "known_errors": ["Against 9 binding energies of H, O and small molecules on Ru, Rh and Ir, derived from measurements, the mean absolute error was 0.33 eV (29% of the mean size) in rev-vdW-DF2, 0.49 (43%) in r²SCAN+rVV10, 0.33 (29%) in optB88-vdW and 0.29 (25%) in RPBE. In rev-vdW-DF2, all of them were too strong. RPBE's error is mostly that of NH₃ and two alkanes, which it binds too weakly or not at all. In rev-vdW-DF2, 7 differences between them of over 0.2 eV (0.61 on average) were 25% off, and 100% had the right sign. So rev-vdW-DF2 missed our pass mark (0.2 eV and 25%, with differences under 50% off and 85% right in sign). Trends between faces are barely tested. No measured case had a halogen, a precursor or a large ligand, or was on Mo or a compound.", "That check is of clean faces. Among spectators only two values were checked, water's binding among O on Ru and CO's barrier to burning among O on Rh (with 0.44 of a layer, against the measured 0.5), and the mean absolute error was 0.18 eV (20% of the mean size) in rev-vdW-DF2, 0.33 (37%) in r²SCAN+rVV10, 0.18 (21%) in optB88-vdW and 0.27 (30%) in RPBE. These are too few for a pass.", "A lower arrangement may exist. A fragment that is no step's reactant has seldom had such a start.", "Of 161 random states and tops on covered faces, a search twice as long from another seed found one lower by over 0.1 eV for 29 (18%), by 1.12 eV at most, and only a higher one for 25. It found one for 1 of the 2 that had none.", "In 14 random cases with no spin in the narrower cells, VASP's r²SCAN+rVV10 gave the saddles' heights over their two ends within 0.008 eV of this program's on average (1.0% of their mean size), and 0.04 eV at worst."], "search": "The learned potential PET-MAD relaxed 68 starts, and then 32 changes to the lowest. Some were set aside, as it broke up (2 starts). Another learned potential relaxed the lowest again. DFT relaxed 4 of the proposed structures.", "reaction": "2 SiH4(g) → SiH3SiH2* + 1.5 H2(g)", "its_energy_eV": {"covered": {"rev-vdW-DF2": -0.79, "r²SCAN+rVV10": -1.03, "optB88-vdW": -0.7, "RPBE": 0.65, "range": "1.68 eV, 212% of their mean size (0.33 eV without RPBE)", "signs": "differ, but only by RPBE's"}, "clean": {"rev-vdW-DF2": -1.31, "r²SCAN+rVV10": -1.72, "optB88-vdW": -1.04, "RPBE": -0.53}}, "rise_from_the_clean_face_eV": {"rev-vdW-DF2": 0.53, "r²SCAN+rVV10": 0.7, "optB88-vdW": 0.34, "RPBE": 1.19, "range": "0.85 eV, 123% of their mean size (0.36 eV without RPBE)", "signs": "agree"}, "in_rev-vdW-DF2": {"bonded": "Si to 1 Co and 2 Si", "bonded_on_the_clean_face": "Si to 1 Co and 1 Si (×2); H to 1 Co and 1 Si", "bonds_to_the_slab_Å": {"Si1–Co(s)": [2.33], "Si1–Si(s)": [2.78, 2.82]}, "own_bonds_Å": {"Si1–H2": 1.52, "Si1–H3": 1.5, "Si1–Si4": 2.37, "Si4–H5": 1.5, "Si4–H6": 1.5, "Si4–H7": 1.51}, "bader_charge_e": -0.12, "bader_charges_e": {"Si1": 1.38, "H2": -0.64, "H3": -0.64, "Si4": 1.77, "H5": -0.66, "H6": -0.66, "H7": -0.66}, "work_function_eV": {"the_layer_alone": 3.42, "with_it": 3.39}, "wavenumbers_cm-1": "58 83 120 134 203 246 410 415 465 499 682 689 836 888 908 924 1997 2078 2095 2112 2124", "to_the_nearest_spectators_Å": ["H3–H(l) 2.06", "H3–H(l) 2.15"], "structure_Å": "Si1 0.00 0.00 1.71; H2 -0.81 1.18 2.22; H3 -0.72 -1.17 2.32; Si4 1.83 0.12 3.21; H5 2.05 1.52 3.67; H6 3.14 -0.44 2.74; H7 1.46 -0.65 4.46; Co(s) 0.17 -0.15 -0.60; Si(s) 1.30 1.77 -0.05; Si(s) -2.07 -0.20 -0.13; H(l) -2.54 -2.03 2.75; H(l) -0.31 -3.28 2.40"}, "notes": ["Some of the clean face's values are from a cell of another width."], "notes_on_the_results": {"doubts": ["SiH3SiH2* on the clean face is 0.34 eV higher in rev-vdW-DF2 in the lowest pose found with no bond past the usual limit."]}, "run_times": ["a search for a fragment's layers with the learned potential PET-MAD (279 atoms): 5,493 s on 16 vCPUs (AMD EPYC).", "anneals by molecular dynamics, and relaxations with a learned potential, and not DFT (198 atoms): 154 s on one shared H100.", "relaxations with a learned potential, and not DFT, 2 runs (198 to 205 atoms): 2 to 4 s each on one shared H100.", "rev-vdW-DF2 relaxation of a slab in our DFT code, 8 runs (198 to 205 atoms): 214 to 805 s each on 16 vCPUs (AMD EPYC, Intel Xeon).", "rev-vdW-DF2 single point on a slab in our DFT code, with a search for lower electronic states, 3 runs (198 atoms): 65 to 1,422 s each on 16 vCPUs (AMD EPYC, Intel Xeon).", "a search for a fragment's poses with the learned potential PET-MAD (151 atoms): 400 s on 16 vCPUs (Intel Xeon).", "a search for a fragment's poses among spectators with the learned potential PET-MAD (205 atoms): 1,618 s on 16 vCPUs (Intel Xeon).", "r²SCAN+rVV10 single point on a slab in our DFT code, with a search for lower electronic states (198 atoms): 283 s on 16 vCPUs (AMD EPYC).", "optB88-vdW single point on a slab in our DFT code, with a search for lower electronic states (198 atoms): 123 s on 16 vCPUs (AMD EPYC).", "RPBE single point on a slab in our DFT code, with a search for lower electronic states (198 atoms): 67 s on 16 vCPUs (AMD EPYC).", "rev-vdW-DF2 single point on a slab in our DFT code, with a search for lower electronic states (205 atoms): 383 s on 32 vCPUs (AMD EPYC).", "rev-vdW-DF2 force constants of an adsorbate by finite differences in our DFT code, 2 runs (205 atoms): 616 to 849 s each on 16 vCPUs (Intel Xeon).", "r²SCAN+rVV10 single point on a slab in our DFT code, with a search for lower electronic states (205 atoms): 275 s on 32 vCPUs (AMD EPYC).", "optB88-vdW single point on a slab in our DFT code, with a search for lower electronic states (205 atoms): 70 s on 32 vCPUs (Intel Xeon).", "RPBE single point on a slab in our DFT code, with a search for lower electronic states (205 atoms): 127 s on 32 vCPUs (Intel Xeon)."]}